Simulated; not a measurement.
{"formula": "Ga1.75As0.25O3", "space_group": "C2/m", "property": "random alloy", "of": {"alloy": "(Ga1-xAsx)2O3", "x": 0.125}, "method": {"name": "r²SCAN on a special quasirandom cell of 120 atoms, at 0 K and without the entropy of mixing; the gap is HSE06's without spin–orbit coupling, self-consistent on one k-point, plus what a dense mesh adds in the end members, and with degenerate band edges averaged", "program": "The DFT code, and icet 4.0 for the arrangement", "known_error": "In our tests on 31 oxides and halides of Zn, Cd, Ga, In, Ge, Sn or Sb, HSE06's gap was nearly always narrower than the measured one, by 0.55 eV on average."}, "notes": ["The distances are means over each shared site's 4 or 6 nearest atoms.", "As is spread evenly over 2 kinds of site, though real atoms may prefer one.", "The formation energy is relative to α-Ga, black As (not its usual form) and O₂ molecules.", "Coordinates of k are in the reciprocal axes of the conventional cell."], "values": {"band_gap_eV": 2.79, "band_gap_with_spin_orbit_eV": 2.79, "gap_type": null, "bowing_at_this_x_eV": null, "end_members_gaps_in_this_structure_eV": {"Ga2O3": 4.18}, "mixing_energy_meV_per_atom": 52.0, "interaction_parameter_eV_per_shared_site": 1.19, "formation_energy_eV_per_atom": -1.9, "density_g_per_cm3": 5.74, "volume_Å3_per_atom": 10.92, "volume_above_vegards_law_percent": -2.3, "mean_nearest_neighbour_distances_Å": {"Ga–O": 1.95, "As–O": 2.08}}, "structure": {"cell": {"a": 12.394, "b": 3.052, "c": 5.976, "beta": 104.93}, "sites": [[{"Ga": 0.875, "As": 0.125}, "4i", 0.0946, 0, 0.3003], [{"Ga": 0.875, "As": 0.125}, "4i", 0.3438, 0, 0.1807], ["O", "4i", 0.1551, 0, 0.6138], ["O", "4i", 0.1743, 0, 0.0679], ["O", "4i", 0.4911, 0, 0.755]], "relaxed_in": "r²SCAN", "starting_structure": "one between the relaxed Ga2O3 and As2O3, both begun in the structure of Ga2O3, which is a measured one from the Crystallography Open Database"}, "ground_state": {"method": "r²SCAN", "program": "dft", "energy_above_hull_meV_per_atom": 84}, "notes_on_the_results": {"notes": ["The valence top has only 10% of its weight near k = (1, 0.1, −0.5). So the gap is neither direct nor indirect, and may be that of an impurity level within Ga2O3's gap.", "The bowing has no value, since the end members' structures differ too much. Taken as they stand, the gaps would give 12.59 eV.", "That figure is of the gap from near k = (1, 0.1, −0.5) to Γ, which is 4.18 eV in Ga2O3 and 4.06 in As2O3.", "In the form that it relaxes to, As2O3 has a gap of 3.47 eV.", "As2O3 keeps this space group, but differs much from Ga2O3 in its atoms' places or its cell's shape, and the mixing energy and Vegard's law are taken from that form.", "By a learned potential, As2O3 would distort in this structure and gain 148 meV per atom. Its energy and volume leave that out, while the alloy's cell was free to distort, so the mixing energy may be too low, and the departure from Vegard's law may be the distortion's.", "Among measured and predicted phases the hull is of Ga2O3 (C2/m) and As2O3 (P2_1/c), and lies 32 meV per atom below those end members.", "The structure is the supercell's average, in Ga2O3's symmetry, and the atoms lie up to 0.58 Å from its sites. A learned potential took the relaxation's first steps, and DFT finished it."]}, "run_times": {"this_property": ["r²SCAN single point, 3 runs (10 atoms): from 6 s (96 k-points) to 21 s (96 k-points, spin-polarised) on 4 vCPUs, summing to 39 s.", "r²SCAN relaxation (10 atoms, 96 k-points, 6 steps): 25 s on 4 vCPUs (Intel Xeon).", "r²SCAN single point with band energies, 3 runs (10 atoms, 96 k-points): from 13 s (bands at 34 k-points) to 35 s (bands at 179 k-points) on 4 vCPUs (Intel Xeon), summing to 63 s.", "The learned potential PET-MAD, first guess at the structure, which DFT may not use (10 atoms): 20 s on 4 vCPUs (AMD EPYC).", "r²SCAN single point, 3 runs (10 atoms): from 10 s (60 k-points, spin-polarised) to 11 s (96 k-points, spin-polarised) on 4 vCPUs (Intel Xeon), summing to 31 s.", "r²SCAN relaxation, 3 runs (10 atoms): from 8 s (48 k-points, 6 steps) to 21 s (81 k-points, 10 steps) on 4 vCPUs (Intel Xeon), summing to 45 s.", "r²SCAN relaxation, 4 runs: from 7 s (10 atoms, 270 k-points, 2 steps) to 2.4 min (120 atoms, 2×2×2 k-mesh, 16 steps) on 16 vCPUs, summing to 2.9 min.", "r²SCAN single point with band energies, 2 runs: 5 s (10 atoms, 81 k-points, bands at 139 k-points) and 54 s (120 atoms, 1 k-point, bands at 8 k-points) on 16 vCPUs.", "r²SCAN single point with band energies, 4 runs (10 atoms): from 5 s (12 k-points, bands at 5 k-points) to 11 s (81 k-points, bands at 46 k-points) on 4 vCPUs (Intel Xeon), summing to 28 s.", "The learned potential PET-MAD, relaxations of the shaken end members, with the choice of their supercell (120 atoms): 2.9 min on 4 vCPUs (Intel Xeon).", "HSE06 single point with band energies, 4 runs (10 atoms, bands at 5 k-points): from 10 s (12 k-points) to 20 s (72 k-points) on 16 vCPUs (Intel Xeon), summing to 63 s.", "icet and the learned potential PET-MAD, search for a special quasirandom structure, and its relaxation to start DFT from (120 atoms): 1.8 min on 4 vCPUs (Intel Xeon).", "r²SCAN+SOC single point with band energies, 2 runs (10 atoms, 12 k-points, bands at 5 k-points): 8 to 13 s each on 4 vCPUs (Intel Xeon).", "HSE06 single point with unfolded bands (120 atoms, 1 k-point, bands at 5 k-points): 20 min on 16 vCPUs (AMD EPYC).", "Together these used 7.3 vCPU-hours.", "Its runs, timed or not, include those on its pure end members."]}}